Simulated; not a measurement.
{"formula": "Cu2Ru3O8", "space_group": "C2/m", "property": "relaxed structure and formation energy", "method": {"name": "r²SCAN", "program": "dft", "known_error": "On oxides and halides in our tests, it missed measured formation enthalpies by 0.07 eV per atom and volumes by 1% on average. Its competing phases and elements may have used any of our builds. Put on one zero, their energies agreed within 0.13 meV per atom in nine of ten, but about one magnetic run in fifty ended in another state."}, "notes": ["A learned potential took the relaxation's first steps, and DFT finished it. No distortion of lower symmetry was looked for, except any that an order of spins or orbitals brings, so the crystal may be unstable against one.", "The hull is built from a list of measured and predicted phases of these elements, in the same method. Most of those were relaxed by a learned potential and then loosely by DFT, which in a few left the potential's cell as it was.", "In our tests the cohesive energies of 22 transition metals missed by 0.4 eV per atom on average, and a compound carries its elements' errors in proportion.", "A label such as Ru1 counts that element's sites, in the structure's order.", "The formation energy is relative to fcc Cu, hcp Ru and O₂ molecules.", "Our list of phases has no other structure of this formula, so none was compared.", "r²SCAN binds monovalent Cu in oxides too weakly against divalent Cu and the metal, by about 0.1 eV for each Cu atom in our test against measurement. So it makes Cu₂O unstable against CuO and Cu, though the real one is stable.", "Without a U, r²SCAN can turn an insulating oxide or halide with moments into a metal.", "The calculation leaves out spin–orbit coupling, which is strong on Ru, and can change or remove the moments, and with them the order and any gap.", "r²SCAN can give a metal moments that are too large, or that the real one lacks, and can choose the wrong order."], "caution": "Some of these results are doubtful; see the notes after them.", "values": {"formation_energy_eV_per_atom": -0.954, "energy_above_hull_meV_per_atom": 109, "cohesive_energy_eV_per_atom": 4.75, "band_gap_eV": 0.0, "states_at_fermi_level_per_eV_per_atom": 0.1, "unenhanced_sommerfeld_coefficient_mJ_per_K2_per_mol_of_atoms": 0.24, "density_g_per_cm3": 6.59, "volume_Å3_per_atom": 10.82, "magnetic_order": "antiferromagnetic", "kind_of_order_is_decided_in_this_method": true, "net_moment_μB_per_formula_unit": 0.0, "dimensions_of_bonding": 3, "is_polar": false, "nearest_neighbours_Å": {"Ru–O": 1.93, "Cu–O": 1.96}, "neighbours": {"Cu": "5 O (2 at 1.96, 1 at 2.02 and 2 at 2.07 Å) [CuO₅ square pyramid]", "Ru1": "6 O (2 at 1.99 and 4 at 2.02 Å) [RuO₆ octahedron, angles 81 to 99°]", "Ru2": "6 O (2 at 1.93 and 4 at 2.02 Å) and 1 Ru at 2.44 Å [RuO₆ octahedron, angles 78 to 102°]", "O1": "3 Ru (1 at 1.99 and 2 at 2.02 Å)", "O2": "2 Ru at 1.93 Å and 1 Cu at 2.02 Å", "O3": "2 Cu at 1.96 and 2.07 Å and 2 Ru at 2.02 Å"}, "shortest_distances_of_other_pairs_Å": {"Cu–Ru": 2.84, "Cu–Cu": 2.97}, "lowest_mixture_of_other_formulas": [{"formula": "RuO2", "space_group": "P4_2/mnm", "share_of_atoms": 0.692, "formation_energy_eV_per_atom": -1.193, "structure_is_from": "the Materials Project"}, {"formula": "CuO", "space_group": "C2/c", "share_of_atoms": 0.308, "formation_energy_eV_per_atom": -0.771, "structure_is_from": "the Materials Project"}], "energy_above_that_mixture_meV_per_atom": 109}, "structure": {"cell": {"a": 9.773, "b": 5.572, "c": 5.264, "beta": 101}, "sites": [["Cu", "4i", 0.2814, 0, 0.9325], ["Ru", "2a", 0, 0, 0], ["Ru", "4h", 0, 0.2812, 0.5], ["O", "4i", 0.0968, 0, 0.3697], ["O", "4i", 0.3734, 0, 0.6202], ["O", "8j", 0.1186, 0.2421, 0.857]], "relaxed_in": "r²SCAN", "before_relaxation": {"source": "a calculated one from the Open Quantum Materials Database", "space_group": "C2/m", "cell": {"a": 9.736, "b": 5.635, "c": 5.23, "beta": 101.17}, "sites": [["Cu", "4i", 0.2824, 0, 0.931], ["Ru", "2a", 0, 0, 0], ["Ru", "4h", 0, 0.2825, 0.5], ["O", "4i", 0.0991, 0, 0.3739], ["O", "4i", 0.3686, 0, 0.615], ["O", "8j", 0.1183, 0.2425, 0.8572]]}}, "notes_on_the_results": {"notes": ["The states at the Fermi level are averaged over about 0.1 eV. Its bands overlap so little that this average may be what gives it most of them, so they and the Sommerfeld coefficient are only rough.", "Through its 5 O, Cu shares edges with 2 Cu and 1 Ru, and corners with 8 Ru. Through its 6 O, Ru1 shares edges with 2 Cu and 4 Ru, and corners with 4 Cu. Through its 6 O, Ru2 shares edges with 4 Ru, and corners with 6 Cu.", "In its magnetic order, a distortion strains the crystal by up to 1.4% and shifts atoms by up to 0.04 Å, which is averaged out in the structure that is given. Before that averaging, Ru1 has 6 O (2 at 1.99, 2 at 2.00 and 2 at 2.04 Å).", "Any gap is under 0.05 eV, as the valence and conduction bands touch or nearly do."]}, "run_times": {"relaxation_and_ground_state": ["The learned potential PET-MAD, first guess at the structure, which DFT may not use (13 atoms): 16 s on 4 vCPUs (AMD EPYC).", "r²SCAN single point, 2 runs (13 atoms): 8 s (216 k-points, light settings) and 14 s (64 k-points, spin-polarised) on 4 vCPUs (AMD EPYC).", "r²SCAN single point, 25 runs (spin-polarised): from 7 s (13 atoms, 216 k-points, light settings) to 68 s (26 atoms, 384 k-points) on 16 vCPUs (AMD EPYC), summing to 10 min.", "r²SCAN relaxation, 7 runs (spin-polarised): from 24 s (13 atoms, 288 k-points, 7 steps) to 2.5 min (26 atoms, 168 k-points, 11 steps) on 16 vCPUs (AMD EPYC), summing to 8.9 min.", "r²SCAN single point, 5 runs (spin-polarised, light settings): from 18 s (13 atoms, 216 k-points) to 3.3 min (26 atoms, 108 k-points) on 16 vCPUs (AMD EPYC), summing to 9.2 min.", "r²SCAN single point with band energies, 3 runs (26 atoms, 384 k-points, spin-polarised): from 63 s (bands at 15 k-points) to 2.0 min (bands at 455 k-points) on 16 vCPUs (AMD EPYC), summing to 4.1 min.", "Together these used 8.6 vCPU-hours."]}}